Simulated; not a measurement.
{"formula": "SrAuSi3", "space_group": "I4mm", "property": "relaxed structure and ground state", "method": {"name": "HSEsol", "program": "dft", "in_general": "The crystal is relaxed with density functional theory in a plane-wave PAW code, using HSEsol, a hybrid of PBEsol with a quarter of exact exchange at short range, with spin. DFT starts from a learned potential's guess (PET-MAD or PET-OMat) where that lies near the starting structure, and from the starting structure too where the guess goes far. A few collinear magnetic orders are tried wherever a moment survives, and the relaxation keeps the starting symmetry unless such an order lowers it. All this is at 0 K, for perfectly ordered crystals, without zero-point energy, spin–orbit coupling, a Hubbard U or long-range dispersion forces. Here r²SCAN relaxes each crystal first and searches its magnetic orders. HSEsol then relaxes it again on a coarser k-mesh, and its energy is corrected to the usual mesh by the change that r²SCAN shows between the two. In HSE06, where we tested it, that leaves an error of about 2 meV per atom in an insulator, and up to 20 in a metal. Where both functionals give a crystal no moments and a gap of over 0.15 eV, and r²SCAN shows that the coarser mesh displaces its structure, that is corrected in the same way.", "caveats": ["HSEsol keeps HSE06's screening length, which HSE06's authors chose partly by its agreement with 13 solids' measured band gaps."]}, "notes": ["HSEsol began from r²SCAN's result, and ran on a coarser k-mesh. Its energy is corrected to the usual mesh by the change that r²SCAN shows between the two, which in a metal leaves it uncertain by 5 to 20 meV per atom."], "values": {"volume_Å3_per_atom": 18.92, "density_g_per_cm3": 6.47, "formation_energy_eV_per_atom": -0.391, "band_gap_eV": 0.0, "magnetic_order": "none"}, "structure": {"cell": {"a": 4.373, "c": 9.895}, "sites": [["Sr", "2a", 0, 0, 0], ["Au", "2a", 0, 0, 0.3643], ["Si", "2a", 0, 0, 0.6162], ["Si", "4b", 0, 0.5, 0.2408]], "relaxed_in": "HSEsol", "starting_structure": "a calculated one from the Materials Project", "before_relaxation": {"space_group": "I4mm", "cell": {"a": 4.428, "c": 9.91}, "sites": [["Sr", "2a", 0, 0, 0], ["Au", "2a", 0, 0, 0.3658], ["Si", "2a", 0, 0, 0.6205], ["Si", "4b", 0, 0.5, 0.2432]]}}, "notes_on_the_results": {"notes": ["Relaxed SrAuSi₃: space group I4mm, 5 atoms in the primitive cell, 18.92 Å³ per atom, 6.47 g/cm³", "Neighbours: Sr has 12 Si (4 at 3.23, 4 at 3.30 and 4 at 3.37 Å) and 4 Au at 3.37 Å [1 more Si at 3.80 Å]. Au has 5 Si (1 at 2.49 and 4 at 2.50 Å) and 4 Sr at 3.37 Å. Si1 has 1 Au at 2.49 Å, 4 Si at 2.51 Å and 4 Sr at 3.30 Å [1 more Sr at 3.80 Å]. Si2 has 2 Au at 2.50 Å, 2 Si at 2.51 Å and 4 Sr (2 at 3.23 and 2 at 3.37 Å) [4 more Si at 3.09 Å].", "Formation energy: −0.391 eV per atom, from fcc Sr (space group Fm-3m, ferromagnetic in the lowest state that our search found in HSEsol, unlike the real metal), fcc Au (space group Fm-3m) and Si (space group Fd-3m).", "Magnetism: no moments.", "r²SCAN had relaxed the crystal to 19.41 Å³ per atom.", "Band gap (HSEsol): none, so it is a metal."]}, "run_times": {"this_calculation": ["r²SCAN single point, 6 runs (5 atoms): from 4 s (147 k-points) to 9 s (972 k-points) on 4 vCPUs (AMD EPYC), summing to 45 s.", "r²SCAN relaxation (5 atoms, 400 k-points, 4 steps): 11 s on 4 vCPUs (AMD EPYC).", "HSEsol relaxation (5 atoms, 147 k-points, 5 steps): 21 min on 16 vCPUs (Intel Xeon).", "Together these used 5.6 vCPU-hours."]}}